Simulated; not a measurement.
{"formula": "Mn9Co7", "space_group": "Pm-3m", "property": "Bader charges", "method": {"name": "r²SCAN, with Bader's analysis of the density", "program": "our DFT code", "known_error": "In our tests on over 100 crystals, our DFT code's and VASP's mean charges of an element differed by 0.01 e in the median, and by about 0.3 e at most, in perchlorates, where our DFT code's match a calculation with all the electrons."}, "notes": ["Sites are numbered by element in the order of the structure's list, and are given only where an element's atoms differ by 0.05 e or more.", "A Bader charge is not an oxidation state: in a salt it's usually smaller, and in an alloy it also counts how the atoms share the space.", "Our own script averages the atoms' charges, and gives any maximum of the density on a bond between two like atoms of a non-metal or metalloid to those atoms.", "Electrons between the atoms, as in an electride, count as an atom's unless the density has a maximum there.", "The remaining notes are on the crystal's structure and ground state.", "r²SCAN puts the magnetic metals Cr, Fe and Co too low in energy beside many of their compounds, so one that has been made can seem unstable, most of all where that element is among its competing phases.", "r²SCAN can give a metal moments that are too large, or that the real one lacks, and can choose the wrong order.", "r²SCAN's large moments on Mn made several metals' volumes over 5% too large in our tests."], "values": {"mean_charges_e": {"Mn": 0.38, "Co": -0.49}, "charges_of_unlike_sites_e": {"Mn1": 0.07, "Mn2": 0.42}, "mean_basin_volumes_Å3": {"Mn": 11.1, "Co": 12.7}}, "structure": {"cell": {"a": 5.742}, "sites": [["Mn", "1a", 0, 0, 0], ["Mn", "8g", 0.2543, 0.2543, 0.2543], ["Co", "1b", 0.5, 0.5, 0.5], ["Co", "3c", 0, 0.5, 0.5], ["Co", "3d", 0.5, 0, 0]], "relaxed_in": "r²SCAN", "starting_structure": "a guess, made by putting other elements into another crystal's structure, and relaxing or resizing it with learned potentials"}, "ground_state": {"method": "r²SCAN", "program": "our DFT code", "energy_above_hull_meV_per_atom": 56, "magnetic_order": "ferrimagnetic"}, "run_times": {"this_property": ["Our DFT code, r²SCAN single point with Bader charges (16 atoms, 500 k-points, spin-polarised): 24 s on 16 vCPUs (AMD EPYC)."]}}